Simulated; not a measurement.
{"formula": "Ru3CuGa4", "space_group": "Pmmm", "property": "electric field gradients and quadrupole couplings", "method": {"name": "r²SCAN", "program": "dft", "known_error": "In our tests on 74 crystals, 83 quadrupole couplings of various elements lay typically 10% from the measured ones, and within 25% four times in five, though small ones can be far off."}, "notes": ["The gradients are for atoms at rest. Vzz is the tensor's principal value of largest size. A coupling is the size of eQVzz/h, for the isotope's tabulated quadrupole moment Q (Stone, IAEA, INDC(NDS)-0833, 2021). A site's number counts its element's sites in the structure's order."], "caution": "Some of these results are doubtful; see the notes after them.", "values": {"sites": {"Ru1": {"Vzz_1e21_V_per_m2": -0.89, "asymmetry": 0.4, "isotope": "101Ru", "quadrupole_coupling_size_MHz": 9.87, "highest_NQR_line_MHz": 2.88}, "Ru2": {"Vzz_1e21_V_per_m2": -1.43, "asymmetry": 0.47, "isotope": "101Ru", "quadrupole_coupling_size_MHz": 15.9, "highest_NQR_line_MHz": 4.6}, "Cu": {"Vzz_1e21_V_per_m2": 4.77, "asymmetry": 0.2, "Vzz_axis": "along a", "isotope": "63Cu", "quadrupole_coupling_size_MHz": 25.4, "highest_NQR_line_MHz": 12.8}, "Ga1": {"Vzz_1e21_V_per_m2": 5.16, "asymmetry": 0.85, "isotope": "69Ga", "quadrupole_coupling_size_MHz": 21.3, "highest_NQR_line_MHz": 11.9}, "Ga2": {"Vzz_1e21_V_per_m2": 9.83, "asymmetry": 0.27, "isotope": "69Ga", "quadrupole_coupling_size_MHz": 40.7, "highest_NQR_line_MHz": 20.6}, "Ga3": {"Vzz_1e21_V_per_m2": 3.3, "asymmetry": 0.53, "isotope": "69Ga", "quadrupole_coupling_size_MHz": 13.7, "highest_NQR_line_MHz": 7.14}}}, "structure": {"cell": {"a": 3.1, "b": 4.098, "c": 8.491}, "sites": [["Ru", "1a", 0, 0, 0], ["Ru", "2r", 0, 0.5, 0.271], ["Cu", "1c", 0, 0, 0.5], ["Ga", "1f", 0.5, 0.5, 0], ["Ga", "1h", 0.5, 0.5, 0.5], ["Ga", "2s", 0.5, 0, 0.2402]], "relaxed_in": "r²SCAN", "starting_structure": "a calculated one from the Alexandria database"}, "ground_state": {"method": "r²SCAN", "program": "dft", "energy_above_hull_meV_per_atom": 10, "magnetic_order": "none"}, "notes_on_the_results": {"notes": ["By Löwdin's projections, Cu's d orbitals hold 9.70 electrons, and dxy + dx²−y² − (dxz + dyz)/2 − dz² is −0.05, with z along the axis of Vzz. These counts move charge from anions to cations, so they compare only between sites with like neighbours, and to about 0.03 electron. A positive imbalance makes Vzz more positive, but uneven p orbitals, which aren't counted, often outweigh it.", "At Ru1, Ru2, Ga1, Ga2 and Ga3, a coarser mesh of k-points may change the gradient by up to a quarter, or by 0.04 × 10²¹ V/m² where it is small.", "Where the asymmetry is near 1, Vzz's sign and axis say little."]}, "run_times": {"this_property": ["r²SCAN single point with electric field gradients, 2 runs (8 atoms): 14 s (1,800 k-points) and 24 s (3,528 k-points) on 16 vCPUs (AMD EPYC).", "r²SCAN single point (8 atoms, 792 k-points): 33 s on 4 vCPUs (AMD EPYC).", "Together these used 12 vCPU-minutes."]}}